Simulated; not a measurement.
{"formula": "Y4Fe3B6", "space_group": "C2/m", "property": "vacancy", "of": {"defect": "B vacancy", "site": ["B", "4h", 0, 0.1679, 0.5], "charge": 0}, "method": {"name": "r²SCAN supercell, relaxed in a fixed cell", "program": "dft", "known_error": "In 25 pure metals the vacancy's energy was 0.3 eV from the measured one on average and up to 1.1 eV off; no alloy or metallic compound was checked, and of magnetic compounds only two oxides, whose O vacancies were 0.3 and 0.9 eV too high."}, "notes": ["It is in an antiferromagnetic supercell of 78 atoms that repeats every 9.3 Å.", "In the compound the chemical potential of B is at most its element's, and wherever it is lower, the vacancy costs less by as much.", "An element's sites are numbered in the order in which the structure lists them.", "The remaining notes are on the crystal's structure and ground state.", "r²SCAN puts the magnetic metals Cr, Fe and Co too low in energy beside many of their compounds, so one that has been made can seem unstable, most of all where that element is among its competing phases.", "r²SCAN can give a metal moments that are too large, or that the real one lacks, and can choose the wrong order."], "caution": "The crystal's structure or ground state is in some doubt; see the notes after the results.", "structure": {"cell": {"a": 9.312, "b": 5.346, "c": 7.526, "beta": 105.2}, "sites": [["Y", "4i", 0.2244, 0, 0.769], ["Y", "4i", 0.4444, 0, 0.2318], ["Fe", "2a", 0, 0, 0], ["Fe", "4i", 0.1279, 0, 0.3315], ["B", "4h", 0, 0.1679, 0.5], ["B", "8j", 0.1669, 0.334, 0.5013]], "relaxed_in": "r²SCAN", "starting_structure": "a calculated one from the Materials Project"}, "values": {"formation_energy_with_its_atom_put_in_its_element_eV": 2.88, "the_same_with_no_atom_moved_eV": 3.28, "element_as": "α-rhombohedral B (space group R-3m)", "change_of_net_moment_muB": 0.0}, "ground_state": {"method": "r²SCAN", "program": "dft", "energy_above_hull_meV_per_atom": 75, "magnetic_order": "antiferromagnetic"}, "notes_on_the_results": {"notes": ["Of the sites that DFT relaxed, the cheapest is B1.", "Relaxing moves the nearest atoms: 3 B by 0.05 to 0.16 Å outwards.", "A learned potential (PET-OMat) gave DFT its first guesses, and found no other low minimum by pushing the atoms around this vacancy. Also relaxed: B2, 0.11 eV higher (its largest move is B's 0.17 Å).", "The remaining notes are on the crystal's structure and ground state.", "The crystal's relaxation began in space group R-3m with 13 atoms in the primitive cell, and didn't keep that symmetry.", "Against the structure on which the magnetic orders were first compared, the lowest one's relaxation strains the crystal by up to 8.2% and shifts atoms by up to 0.31 Å."]}, "run_times": {"this_property": ["The learned potential PET-OMat, relaxations of a supercell with a vacancy (77 atoms, 2 defect positions): 42 s on 16 vCPUs (Intel Xeon).", "r²SCAN relaxation in a fixed cell, 3 runs (18 k-points, spin-polarised): from 4.8 min (77 atoms, 4 steps) to 7.0 min (78 atoms, 4 steps) on 16 vCPUs (Intel Xeon), summing to 17 min.", "r²SCAN single point, 6 runs (spin-polarised): from 30 s (26 atoms, 54 k-points) to 20 min (77 atoms, 144 k-points) on 16 vCPUs, summing to 55 min.", "Together these used 19 vCPU-hours.", "Its runs, timed or not, include those on the perfect crystal, but not any shared ones behind its element's energy."]}}